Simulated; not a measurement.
{"formula": "Sr3LaMnCrO8", "space_group": "Amm2", "property": "piezoelectric response", "method": {"name": "r²SCAN+U (U = 1.7 eV on Mn and 1 eV on Cr), from the Berry phases and stresses of strained cells, the Born charges and the vibrations at Γ, at 0 K, with those charges from Berry phases, and with the electronic permittivity in HSE06, in its magnetic order", "program": "dft", "known_error": "In our tests of r²SCAN on three crystals like wurtzite, d₃₃ was 2 to 20% from the measured one, and a soft crystal's coefficients, or those whose electrons' and atoms' parts largely cancel, can be much further off; none of those tests was on a magnet."}, "notes": ["Perturbation theory here doesn't take r²SCAN with spin, so the electronic permittivity, on which k² and g rest in part, is HSE06's. In our tests HSE06's electronic permittivity was 5% below the measured one in MnO, and 7 to 25% below PBEsol+U's in four oxides.", "The coefficients are the independent ones of one domain, in Voigt's notation, with x along a and y in the plane of a and b. e is for a held strain, and d for a free crystal. Both change sign in the inverted crystal.", "The remaining notes are on the crystal's structure and ground state.", "In our tests on oxides, the gap in r²SCAN with a U missed measured ones by 0.5 eV on average, and was about as often too wide as too narrow.", "r²SCAN+U can choose the wrong magnetic order, or give one to a crystal that really has none."], "caution": "Some of these results are doubtful; see the notes after them.", "structure": {"cell": {"a": 5.405, "b": 5.415, "c": 12.484}, "sites": [["Sr", "2a", 0, 0, 0], ["Sr", "2a", 0, 0, 0.2856], ["Sr", "2b", 0.5, 0, 0.4975], ["La", "2b", 0.5, 0, 0.7831], ["Mn", "2a", 0, 0, 0.6396], ["Cr", "2b", 0.5, 0, 0.1398], ["O", "2a", 0, 0, 0.4859], ["O", "2a", 0, 0, 0.8005], ["O", "2b", 0.5, 0, 0.3014], ["O", "2b", 0.5, 0, 0.9735], ["O", "8f", 0.2476, 0.2423, 0.6437]], "relaxed_in": "r²SCAN+U (U = 1.7 eV on Mn and 1 eV on Cr)", "starting_structure": "a calculated one from the Materials Project"}, "values": {"largest_longitudinal_e_C_per_m2": 0.38, "largest_longitudinal_d_pC_per_N": 1.7, "largest_shear_d_pC_per_N": 2.7, "size_of_hydrostatic_d_pC_per_N": 0.6, "largest_longitudinal_g_mV_m_per_N": 12.9, "largest_thickness_coupling_k2_percent": 0.4, "largest_shear_thickness_coupling_k2_percent": 0.4, "largest_clamped_film_e31f_C_per_m2": 0.34, "largest_harvesting_figure_GPa": 0.69, "e_C_per_m2": {"e15": 0.21, "e24": 0.18, "e31": 0.08, "e32": 0.01, "e33": -0.38}, "d_pC_per_N": {"d15": 2.7, "d24": 2.2, "d31": 0.7, "d32": 0.4, "d33": -1.7}, "elastic_constants_GPa": {"C11": 268, "C12": 88.6, "C13": 87.3, "C22": 263, "C23": 84.5, "C33": 273, "C44": 77.9, "C55": 77.9, "C66": 103}}, "ground_state": {"method": "r²SCAN+U", "program": "dft", "energy_above_hull_meV_per_atom": 0, "magnetic_order": "ferrimagnetic"}, "notes_on_the_results": {"notes": ["The longitudinal e is largest in size along c, at −0.38 C/m². Of that, −0.10 comes from the electrons with the atoms held, and −0.28 from the atoms' shifts, to which the vibration at 220 cm⁻¹ (29% Sr, 26% La, 20% O and 15% Mn, by kinetic energy) gives −0.19.", "A plate's most nearly longitudinal thickness vibration has a coupling k² of up to 0.4%, with the plate's normal along c. Along it, the static permittivity with the cell held is 15.1, and the stiffness against stretching is 273 GPa. A shear thickness vibration's k² is up to 0.4%, with the normal along (x, y, z) = (0.49, 0.00, 0.87). Its motion is along (x, y, z) = (0.89, 0.00, −0.46), with an e of 0.22 C/m² in size and a stiffness at zero field of 87.7 GPa. The static permittivity along that normal is 16.5.", "In a film that its substrate holds in the plane, the transverse coefficient e₃₁,f, which is the charge on its faces for a stretch in the plane, is up to 0.34 C/m² in size, with the film's normal along (x, y, z) = (0.86, 0.00, 0.51). With that normal, e₃₁,f is −0.34 C/m² for a stretch along (x, y, z) = (−0.51, 0.00, 0.86), against −0.04 for one across that. Of the −0.34, −0.07 comes from the electrons with the atoms held, and −0.27 from the atoms' shifts. The harvesting figure e₃₁,f²/ε is up to 0.69 GPa, with the normal along (x, y, z) = (0.85, 0.00, 0.52), where the film's relative permittivity is 19.3.", "In size, the largest longitudinal d is 1.7 pC/N, along c. The largest voltage coefficient g of a plate with electrodes on its faces, which is d over the free crystal's permittivity, both along its normal, is 12.9 mV m/N, along c. The largest shear coefficient of any cut is 2.7 pC/N in size, with the field along a, and the shear in a plane that contains the field. The hydrostatic coefficient, which is the polarisation that an equal pressure on all sides gives, is 0.6 pC/N in size. For a field along the polar axis, in whichever sense gives the larger result, the least of the three principal strain coefficients is −0.7 pC/N. That is no further from zero than its error of 0.8 pC/N, so its sign isn't settled.", "For comparison, the crystal was relaxed again and calculated wholly in PBEsol, with a U of 2.8 eV on Cr and 3.9 eV on Mn. Its volume there is 1.7% smaller. Its gap on the k-mesh is then 1.06 eV. That gives a largest longitudinal e of 0.34 C/m² and d of 1.5 pC/N. That relaxation, and any run in PBEsol with phonons or Berry phases, count in this record's times, but not in its values."]}, "run_times": {"this_property": ["r²SCAN+U finite-difference Γ-point phonons with their ground state (14 atoms, 96 k-points, spin-polarised): 4.8 min on 16 vCPUs (AMD EPYC).", "r²SCAN+U single point with Berry-phase polarisation, 43 runs (14 atoms, spin-polarised): from 12 s to 37 s (both of those: 6×6×6 k-mesh) on 16 vCPUs (AMD EPYC), summing to 16 min.", "r²SCAN+U single point with Berry-phase polarisation (14 atoms, 5×5×5 k-mesh, spin-polarised): 36 s on 4 vCPUs (AMD EPYC).", "HSE06 single point (14 atoms, 36 k-points, spin-polarised): 43 s on 16 vCPUs (AMD EPYC).", "HSE06 DFPT permittivity and Born charges with their ground state (14 atoms, 36 k-points, further k-points of its own for the field's response, spin-polarised): 2.8 min on 32 vCPUs (AMD EPYC).", "PBEsol+U single point, 2 runs (14 atoms, spin-polarised): 19 s (75 k-points) and 36 s (200 k-points) on 4 vCPUs (AMD EPYC).", "PBEsol+U relaxation (14 atoms, 75 k-points, spin-polarised, 6 steps): 12 s on 16 vCPUs (AMD EPYC).", "PBEsol+U single point with band energies (14 atoms, 200 k-points, bands at 64 k-points, spin-polarised): 21 s on 16 vCPUs (AMD EPYC).", "PBEsol+U single point with band energies (14 atoms, 200 k-points, bands at 9 k-points, spin-polarised): 32 s on 4 vCPUs (AMD EPYC).", "PBEsol+U DFPT Γ-point phonons, permittivity and Born charges with their ground state (14 atoms, 96 k-points, further k-points of its own for the field's response, spin-polarised): 91 s on 16 vCPUs (AMD EPYC).", "PBEsol+U single point with Berry-phase polarisation (14 atoms, 6×6×6 k-mesh, spin-polarised): 37 s on 4 vCPUs (AMD EPYC).", "PBEsol+U single point with Berry-phase polarisation, 6 runs (14 atoms, 6×6×6 k-mesh, spin-polarised): 18 to 21 s each on 16 vCPUs (AMD EPYC), summing to 1.9 min.", "Together these used 8.5 vCPU-hours."]}}